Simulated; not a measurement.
{"formula": "Ag2Pd3O8", "space_group": "C2/m", "property": "Bader charges", "method": {"name": "r²SCAN, with Bader's analysis of the density", "program": "our DFT code", "known_error": "In our tests on over 100 crystals, our DFT code's and VASP's mean charges of an element differed by 0.01 e in the median, and by about 0.3 e at most, in perchlorates, where our DFT code's match a calculation with all the electrons."}, "notes": ["Sites are numbered by element in the order of the structure's list, and are given only where an element's atoms differ by 0.05 e or more.", "A Bader charge is not an oxidation state: in a salt it's usually smaller, and in an alloy it also counts how the atoms share the space.", "Our own script averages the atoms' charges, and gives any maximum of the density on a bond between two like atoms of a non-metal or metalloid to those atoms.", "Electrons between the atoms, as in an electride, count as an atom's unless the density has a maximum there.", "The remaining notes are on the crystal's structure and ground state.", "Without a U, r²SCAN can turn an insulating oxide or halide with moments into a metal.", "r²SCAN can give a metal moments that are too large, or that the real one lacks, and can choose the wrong order."], "caution": "The crystal's structure or ground state is in some doubt; see the notes after the results.", "structure": {"cell": {"a": 10.709, "b": 6.099, "c": 5.164, "beta": 106.54}, "sites": [["Ag", "4i", 0.2837, 0, 0.8847], ["Pd", "2a", 0, 0, 0], ["Pd", "4h", 0, 0.2541, 0.5], ["O", "4i", 0.0989, 0, 0.3934], ["O", "4i", 0.397, 0, 0.5753], ["O", "8j", 0.1124, 0.2215, 0.8801]], "relaxed_in": "r²SCAN", "starting_structure": "a calculated one from the Alexandria database"}, "values": {"mean_charges_e": {"Ag": 1.02, "Pd": 1.5, "O": -0.81}, "charges_of_unlike_sites_e": {"Pd1": 1.46, "Pd2": 1.51}, "mean_basin_volumes_Å3": {"Ag": 16.9, "Pd": 11.1, "O": 11.8}}, "ground_state": {"method": "r²SCAN", "program": "our DFT code", "energy_above_hull_meV_per_atom": 63, "magnetic_order": "ferromagnetic", "kind_of_order_is_decided_in_this_method": false}, "notes_on_the_results": {"notes": ["The remaining notes are on the crystal's structure and ground state.", "The magnetic order is undecided, since the lowest states are too close to rank with confidence."]}, "run_times": {"this_property": ["Our DFT code, r²SCAN single point with Bader charges (13 atoms, 576 k-points, spin-polarised): 63 s on 16 vCPUs (AMD EPYC)."]}}